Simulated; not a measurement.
{"material": "Fm-3m NdTe(100) on P6₃/mmc AuSn(10-11)", "family": "joints between two conductors", "design": {"substrate": "AuSn", "film": "NdTe", "fit": 1}, "method": "One abrupt interface between two stoichiometric slabs in vacuum, at 0 K, with the film strained to the substrate. Indices are on the axes of each space group's standard setting. Each crystal was relaxed beforehand in r²SCAN+rVV10 in VASP. The learned potential PET-MAD ranked its faces and endings, and with D3 chose the arrangement, and but for magnetic metals and some other magnets set the film's thinning and inner displacements and each slab's far face, which DFT holds as they are. r²SCAN+rVV10 in our DFT code (PAW, 480 eV, dipole correction) relaxed up to 6 Å on each side of the interface, and the same atoms of each slab alone, for up to three pairs of endings. The values are those of the pair with the highest work of separation less the cost of its two cuts, which is the potential's less what the bare slabs gain in DFT.", "check_against_measurements": {"summary": "The works were compared with published values for 30 pairs. The 6 pairs of solid elements, whose values rest on estimated surface energies, were 0.27 J/m² off (root mean square), but the 24 of a metal on a carbide, nitride or boride, mostly measured as liquid drops and then raised by 28% (the median by which the solid metals' calculated surface energies exceed their liquids' measured surface tensions), were 1.3 J/m² too high on average, and their differences hardly beat predicting none (1.15 against 1.26 J/m²). The work functions of 41 faces, nearly all of elements, were 0.31 eV off, and 0.11 eV too low on average. Works between other compounds, and the distance, are unchecked. About a fifth of the library was added after this comparison: most of its magnets, ordered alloys and semimetals, every crystal of over 24 atoms, and those with Pr, Nd or a noble gas.", "properties": {"work of separation": {"bar": "missed, with an error in a change of 1.18 J/m², against a bar of 0.45 and 1.44 for predicting no change", "least_change_taken_as_resolved": "1.45 J/m²"}, "contact potential": {"bar": "missed, with an error in a change of 0.41 eV, against a bar of 0.30 and 0.82 for predicting no change", "least_change_taken_as_resolved": "0.45 eV"}}}, "warnings": ["The 4f electrons of Nd are held in the core, as for a trivalent atom, by pslibrary's PAW files with an added f projector that was set by agreement with VASP.", "Nothing tests how far the two crystals would react in time, or whether this interface could be grown. Other faces, endings or oxygen contents can give very different values."], "substrate": {"formula": "AuSn", "space_group": "P6_3/mmc", "lattice_lengths_A": [4.334, 4.334, 5.586], "face": "(10-11)", "cells_in_the_ending": 1, "outer_planes_before_relaxing": "AuSn, Sn at 0.5 Å, Au at 1.8 Å", "on_the_relaxed_bare_face": "each element's outermost atom lies at a depth of 0.0 Å for Sn and 0.3 Å for Au", "bare_work_function_eV": 4.4}, "film": {"formula": "NdTe", "space_group": "Fm-3m", "lattice_lengths_A": [6.339, 6.339, 6.339], "face": "(100)", "cells_in_the_ending": 1, "outer_planes_before_relaxing": "NdTe, NdTe at 3.2 Å", "on_the_relaxed_bare_face": "each element's outermost atom lies at a depth of 0.0 Å for Te and 0.7 Å for Nd", "note": "The lattice lengths are the unstrained crystal's, and the bare levels the strained film's.", "bare_work_function_eV": 3.36}, "fit": "3 cells of NdTe(100) on 2 of AuSn(10-11), with [011] along [1-210], in 58.3 Å² and 56 atoms; the film is strained by +0.1% and −3.3% in the plane and +0.5% along its normal", "values": {"work_of_separation_J_per_m2": 1.5, "shortest_distance_across_A": 3.16, "contact_potential_eV": -1.04}, "standard_errors": {}, "definitions": {"work_of_separation_J_per_m2": "The energy to part the interface into two relaxed slabs, with the film still strained.", "shortest_distance_across_A": "The shortest distance between an atom of the substrate and one of the film.", "contact_potential_eV": "The film's work function less the substrate's, on the bare faces that join."}, "search": ["the learned potential PET-MAD, with D3's dispersion, relaxed 32 placings of 2 pairs of endings, and has a work of separation of 1.62 J/m² for this one", "AuSn ends, before relaxing and in one cell of its face, in AuSn, Sn at 0.5 Å, Au at 1.8 Å", "NdTe ends, before relaxing and in one cell of its face, in NdTe, NdTe at 3.2 Å", "the potential has no spin, and was given La in place of Nd"], "other_endings": ["in the same DFT with AuSn ending in Au, AuSn at 1.4 Å, Sn at 1.8 Å, which ranks 0.08 J/m² behind: contact potential −1.29 eV and work of separation 1.41 J/m², with a bare work function of 4.65 eV for AuSn and Nd–Au nearest across (its joined cell's furthest atom, of Nd, moved 1.27 Å; less sure, for a rearranged joined cell)"], "bonding": "shortest distance across 3.16 Å (Nd–Au, the film's atom first); contacts within 1.17 times their covalent radii and 0.7 Å of both atoms' shortest: Nd–Au 8.6 per nm² at 3.16–3.86 Å, Nd–Sn 13.7 per nm² at 3.19–3.67 Å", "structure": {"cell_A": [[4.334, 0.0, 0.0], [0.0, 13.459, 0.0], [0.0, 0.0, 38.4]], "symbols": "Au Sn Au Sn Au Sn Au Sn Au Sn Au Sn Au Sn Au Sn Au Sn Au Sn Au Sn Au Sn Au Sn Au Sn Au Sn Au Sn Nd Te Nd Te Nd Te Nd Te Nd Te Nd Te Nd Te Nd Te Nd Te Nd Te Nd Te Nd Te", "substrate_atoms": 32, "positions_from_the_learned_potential_A": [[4.33, 5.43, 7.31], [2.17, 1.19, 8.1], [0.0, 2.87, 8.42], [2.17, 4.66, 8.75], [4.33, 0.54, 10.01], [0.0, 3.05, 11.33], [2.17, 4.89, 11.55], [4.33, 6.75, 11.78], [2.17, 2.54, 13.11], [2.17, 5.11, 14.42], [2.17, 0.27, 14.73], [4.33, 2.09, 14.83], [0.0, 4.57, 16.21], [2.17, 0.28, 17.57], [0.0, 2.0, 17.71], [2.17, 3.85, 17.8], [2.16, 12.16, 7.31], [4.33, 7.92, 8.1], [2.17, 9.6, 8.42], [4.33, 11.38, 8.75], [2.16, 7.27, 10.01], [2.17, 9.78, 11.33], [0.0, 11.62, 11.55], [2.17, 0.02, 11.78], [0.0, 9.27, 13.11], [0.0, 11.87, 14.36], [0.01, 6.98, 14.73], [2.17, 8.76, 14.88], [2.17, 11.26, 16.05], [0.0, 7.09, 17.58], [2.17, 8.86, 17.79], [0.0, 10.88, 17.8], [2.16, 6.64, 30.59], [4.33, 8.88, 31.09], [4.33, 8.88, 27.7], [2.17, 6.63, 27.48], [2.16, 6.62, 24.33], [4.33, 8.87, 24.26], [4.33, 8.86, 20.35], [2.17, 6.58, 21.17], [2.16, 2.15, 30.59], [4.33, 4.39, 31.09], [4.33, 4.39, 27.7], [2.17, 2.15, 27.48], [2.17, 2.14, 24.33], [4.33, 4.38, 24.32], [0.0, 4.4, 20.15], [2.17, 2.17, 21.19], [2.16, 11.12, 30.59], [4.33, 13.37, 31.09], [4.33, 13.36, 27.7], [2.17, 11.12, 27.48], [2.16, 11.12, 24.31], [4.33, 13.36, 24.31], [0.0, 13.41, 20.18], [2.17, 11.17, 21.14]], "relaxed_positions_A": [[4.33, 5.43, 7.31], [2.17, 1.19, 8.1], [0.0, 2.87, 8.42], [2.17, 4.66, 8.75], [4.33, 0.54, 10.01], [0.0, 3.05, 11.33], [2.17, 4.89, 11.55], [4.33, 6.75, 11.78], [2.17, 2.54, 13.11], [2.17, 5.1, 14.43], [2.17, 0.29, 14.8], [4.33, 2.11, 14.83], [0.0, 4.57, 16.22], [2.17, 0.28, 17.63], [0.0, 2.01, 17.72], [2.17, 3.82, 17.78], [2.16, 12.16, 7.31], [4.33, 7.92, 8.1], [2.17, 9.6, 8.42], [4.33, 11.38, 8.75], [2.16, 7.27, 10.01], [2.17, 9.78, 11.33], [0.0, 11.62, 11.55], [2.17, 0.02, 11.78], [0.0, 9.27, 13.11], [0.0, 11.89, 14.37], [0.0, 7.0, 14.78], [2.17, 8.79, 14.87], [2.17, 11.29, 16.09], [0.0, 7.08, 17.59], [2.17, 8.85, 17.79], [0.0, 10.89, 17.78], [2.17, 6.63, 30.48], [4.33, 8.87, 30.98], [4.33, 8.87, 27.59], [2.17, 6.63, 27.37], [2.17, 6.62, 24.25], [4.33, 8.87, 24.23], [4.33, 8.85, 20.24], [2.17, 6.58, 21.13], [2.17, 2.15, 30.48], [4.33, 4.39, 30.98], [4.33, 4.38, 27.59], [2.17, 2.14, 27.37], [2.17, 2.13, 24.27], [4.33, 4.38, 24.28], [0.0, 4.39, 20.08], [2.17, 2.16, 21.17], [2.17, 11.12, 30.48], [4.33, 13.36, 30.98], [4.33, 13.36, 27.59], [2.17, 11.11, 27.37], [2.17, 11.11, 24.24], [4.33, 13.35, 24.27], [0.0, 13.41, 20.11], [2.17, 11.15, 21.12]], "largest_force_eV_per_A": 0.028}, "run_times": ["structure search with the learned potential PET-MAD and D3 (56 atoms): 146 s on 16 vCPUs (AMD EPYC).", "r²SCAN+rVV10 relaxation of a slab in our DFT code, 5 runs (24 to 56 atoms): 51 to 159 s each on 16 vCPUs (AMD EPYC, Intel Xeon).", "r²SCAN+rVV10 single point of a slab in our DFT code, 5 runs (24 to 56 atoms): 35 to 194 s each on 16 vCPUs (AMD EPYC, Intel Xeon)."]}